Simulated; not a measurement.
{"formula": "Ca4Pu3ZrN8", "space_group": "R-3m", "property": "orbital make-up of the electronic states", "method": {"name": "r²SCAN, with Löwdin's projections of the states", "program": "our DFT code", "known_error": "In our tests on 61 crystals, our DFT code and VASP agreed within 0.05 eV on a centre and 1 point on a share nine times in ten, but another choice of orbitals often changes a share by 10 to 60% of itself, and typically moves a centre by 0.1 eV, or by 0.3 for an early metal's d and 0.7 for a metal's p."}, "notes": ["Our DFT code projects the states on free atoms' orbitals, made orthogonal by Löwdin's method, and our own script averages over energy, so counts and shares are approximate.", "A shell's centre is the mean energy of the middle 80% of its filled states, over all its element's atoms, and its marks are the means around their 10% and 90% points. Its count includes its share of the bonds, so a formally empty shell has one too.", "What a shell has below the lowest energy that is counted, as in the 2s bands of N, O and F, is left out, so its count can be short.", "Energies are from the valence-band top, and states are counted down to −12 eV. A shell may have gaps between its marks, so its centre is a mean and needn't be a level. Weight in a distant band can pull a mark far out, and the centre too.", "In reality the 5f states of Pu are much changed by spin–orbit coupling and by correlation, which are left out, so their figures are only a rough guide.", "The shares of the highest filled and the lowest empty state are means over any states that are degenerate with them. Those within 0.3 eV can differ, since a flatter band nearby can outweigh that state.", "The rest of the states lies in shells that aren't named, such as most elements' outer s, or in no orbital, as between the atoms. Most metals' empty p shells aren't projected on, so their neighbours' counts and shares take in part of that weight.", "The empty d shell of Ca is projected on for the shares, and not for the counts.", "The d shells of Ca and Pu are wide enough to take in part of the neighbours' states, so their weight in the filled states can be too high.", "The remaining notes are on the crystal's structure and ground state.", "A partly filled 5f shell has several states in r²SCAN, and a calculation can end in one that is up to 0.1 eV per atom above the lowest, with another gap and another ranking of the magnetic orders.", "r²SCAN puts the filled 5f levels of plutonium too high and the empty ones too low, so the real gap may be much wider than r²SCAN's. Spin–orbit coupling, which is left out, splits the 5f bands of plutonium, and may change the band gap markedly.", "r²SCAN can choose the wrong magnetic order, or give one to a crystal that really has none."], "caution": "The crystal's structure or ground state is in some doubt; see the notes after the results.", "structure": {"cell": {"a": 6.909, "c": 16.977}, "sites": [["Ca", "3a", 0, 0, 0], ["Ca", "9e", 0.5, 0, 0], ["Pu", "9d", 0.5, 0, 0.5], ["Zr", "3b", 0, 0, 0.5], ["N", "6c", 0, 0, 0.2397], ["N", "18h", 0.1623, 0.8377, 0.5726]], "relaxed_in": "r²SCAN", "starting_structure": "a calculated one from the Alexandria database"}, "values": {"filled_shells": {"Pu 6d": {"electrons_per_atom": 1.7, "centre_eV": -3.31, "lower_mark_eV": -4.5, "upper_mark_eV": -1.9}, "Pu 5f": {"electrons_per_atom": 4.9, "centre_eV": -1.48, "lower_mark_eV": -3.1, "upper_mark_eV": -0.6}, "Zr 4d": {"electrons_per_atom": 2.1, "centre_eV": -3.2, "lower_mark_eV": -4.3, "upper_mark_eV": -1.6}, "N 2p": {"electrons_per_atom": 4.2, "centre_eV": -2.81, "lower_mark_eV": -4.1, "upper_mark_eV": -1.6}}, "shares_within_0.3_eV_of_the_valence_band_top_percent": {"Pu 5f": 56, "N 2p": 32, "Ca 3d": 5, "Pu 6d": 2, "Zr 4d": 2, "the rest": 3}, "shares_within_0.3_eV_of_the_conduction_band_bottom_percent": {"Pu 5f": 77, "Ca 3d": 8, "Pu 6d": 5, "N 2p": 5, "Zr 4d": 3, "the rest": 2}, "shares_of_the_highest_filled_state_percent": {"Pu 5f": 60, "N 2p": 37, "the rest": 3}, "shares_of_the_lowest_empty_state_percent": {"Ca 3d": 45, "Pu 6d": 32, "Zr 4d": 15, "N 2p": 5, "the rest": 2}, "other_spins_edge_below_the_valence_band_top_eV": 1.25, "other_spins_edge_above_the_conduction_band_bottom_eV": 0.29, "top_and_bottom_have_opposite_spins": false}, "ground_state": {"method": "r²SCAN", "program": "our DFT code", "energy_above_hull_meV_per_atom": null, "magnetic_order": "ferromagnetic"}, "notes_on_the_results": {"notes": ["The remaining notes are on the crystal's structure and ground state.", "The ground state's moments on plutonium are the spins alone, without the orbital moments that spin–orbit coupling brings. The real moments on plutonium, and their order, may be quite different, or they may vanish.", "An order of the f orbitals shifts atoms by up to 0.02 Å, which is averaged out in the structure that is given.", "The f electrons can settle in several states here, and a plain start needn't reach the lowest. So after a first relaxation and search of the magnetic orders, our DFT code searched for it, on coarse settings and with no symmetry imposed. The r²SCAN structure and order were then found again, starting from that search's orbitals, which may have less symmetry than the structure that is given. A lower state may still exist, as in a larger cell. The crystal isn't compared with competing phases, since their orbitals weren't searched in that way. The ground state wasn't run with spin–orbit coupling, since such a run can't be started from chosen orbitals here."]}, "run_times": {"this_property": ["Our DFT code, r²SCAN single point with density of states, 2 runs (16 atoms, 5×5×5 k-mesh, 10×10×10 k-mesh for the density of states, spin-polarised): 82 to 90 s each on 16 vCPUs (Intel Xeon).", "Of these, the runs added for the analysis of the shells (methods run: r²SCAN) used 24 vCPU-minutes.", "A calculation may also rest on runs that weren't added for it."]}}